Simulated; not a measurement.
{"material": "amorphous Si₅₇Ca₄₃ oxynitride with 31% N", "family": "silicate glasses and oxynitrides", "design": {"base": "Si", "second": "Ca", "second_percent": 43, "third": null, "third_percent": 0, "fourth": null, "fourth_percent": 0, "nitrogen": 31}, "nominal_atomic_percent": {"Ca": 18.23, "N": 17.86, "O": 39.75, "Si": 24.16}, "method": "The learned potential PET-MAD-S 1.6 cooled 6 melts of about 101 atoms (starting temperature 3600 to 4200 K) at 78 to 92 K/ps, with its pressure corrected to DFT's, to 45% of their starting temperature, and then to 300 K in a few ps. r²SCAN+rVV10 then relaxed each glass's atoms and volume at 0 K. Springs kept the hot anions from pairing. So fast a quench leaves more disorder than a real glass has, and the composition may really crystallise or unmix. VASP then calculated the cells in r²SCAN+rVV10 at one k-point, without spin. A cell counts as relaxed if no force is over 0.15 eV/Å. A learned potential proposes how the ions follow a strain or a field, and directions in which it slides are pinned. That can leave one cell's modulus a fifth too high. The moduli are Voigt's averages, an upper bound. Neighbours are counted within 1.32 times the cation's usual distance to its three nearest anions, and their means are over the cations. The mean bond length averages each kind of bond's median. The formation energy is from the elements' crystals and molecules, whose runs had their own cutoff and k-meshes, with no correction. The electrons' responses are plain r²SCAN's. The spectrum is of independent electrons on a finer mesh, with the empty bands raised by HSE06's shift. Tauc's line is fitted where α is 30,000 to 200,000 per cm, and no gap is given where it ends well below the cells' lowest transitions. The index is at 633 nm, from ε∞ in a finite field, with that spectrum's dispersion.", "check_against_measurements": {"summary": "Against measurements on dense films and bulk glasses of oxides and oxynitrides, this method's mean error, and its root-mean-square error in a change, were: density 1% low and 5% (45 cases); Young's modulus 18% low and 21% (29 cases); index 1% high and 3% (34 cases); dielectric constant κ 3% low and 37% (76 cases); Tauc gap 13% low and 23% (31 cases, and 1 with no value). Over amorphous materials of all sorts, they were 1% high and 2% for 50 bond lengths, and 1% high and 13% for 53 coordination numbers. No formation energy or thermal conductivity was compared.", "properties": {"density": {"bar": "met", "least_change_taken_as_resolved": "12%"}, "Young's modulus": {"bar": "missed, with an error in a change of 21% (23% among films), against a bar of 11% and 64% for predicting no change", "least_change_taken_as_resolved": "26%"}, "refractive index": {"bar": "missed, with an error in a change of 4.1% among films, against a bar of 3.5% and 19% for predicting no change", "least_change_taken_as_resolved": "7%"}, "dielectric constant κ": {"bar": "missed, with an error in a change of 37% (45% among films), against a bar of 15% and 90% for predicting no change", "least_change_taken_as_resolved": "57%"}, "Tauc gap": {"bar": "missed, with an error in a change of 23%, against a bar of 9% and 39% for predicting no change", "least_change_taken_as_resolved": "26%"}, "mean bond length": {"bar": "missed, with an error in a change of 2.7% among films, against a bar of 2% and 22% for predicting no change", "least_change_taken_as_resolved": "4%"}, "mean coordination number": {"bar": "missed, with an error in a change of 13% (15% among films), against a bar of 10% and 69% for predicting no change", "least_change_taken_as_resolved": "17%"}}}, "density_g_per_cm3": {"mean": 2.888, "standard_error": 0.019, "cells": 6}, "youngs_modulus_gpa": {"mean": 97.17, "standard_error": 4.163, "cells": 6}, "refractive_index": {"mean": 1.776, "standard_error": 0.007, "cells": 4}, "static_dielectric_constant": {"mean": 10.006, "standard_error": 0.229, "cells": 4}, "tauc_gap_ev": {"mean": 5.006, "standard_error": 0.175, "cells": 4}, "mean_coordination": {"mean": 4.879, "standard_error": 0.05, "cells": 6}, "mean_bond_length_angstrom": {"mean": 2.071, "standard_error": 0.009, "cells": 6}, "formation_energy_ev_per_atom": {"mean": -2.567, "standard_error": 0.013, "cells": 6}, "reuss_lower_bound_on_youngs_modulus_gpa": 89.454, "neighbours": {"Ca": {"N": {"number": 1.564, "median_distance_angstrom": 2.492}, "O": {"number": 4.464, "median_distance_angstrom": 2.398}}, "N": {"Ca": {"number": 1.593, "median_distance_angstrom": 2.492}, "Si": {"number": 2.241, "median_distance_angstrom": 1.708}}, "O": {"Ca": {"number": 2.046, "median_distance_angstrom": 2.398}, "Si": {"number": 1.433, "median_distance_angstrom": 1.65}}, "Si": {"N": {"number": 1.658, "median_distance_angstrom": 1.708}, "O": {"number": 2.356, "median_distance_angstrom": 1.65}}}, "spectrum": {"note": "Near and below the gap it includes the defect states that so fast a quench leaves.", "photon_energy_ev": [4.0, 4.5, 5.0, 5.5, 6.0, 6.5, 7.0, 7.5, 8.0], "epsilon_2": [0.0, 0.013, 0.062, 0.148, 0.369, 0.751, 1.185, 1.665, 2.119]}, "notes_on_the_results": {"remarks": ["HSE06's highest filled and lowest empty levels at Γ, which may be a defect's, lie 3.84, 4.31, 4.53, 4.14 eV apart in the cells. It puts the six levels on each side of the gap 1.00 eV further apart, on average, than r²SCAN does.", "Tauc's line is fitted to the cells' mean r²SCAN spectrum of independent electrons, raised by that much, where α is 30,000 to 200,000 cm⁻¹. α first reaches 10,000 cm⁻¹ at 5.20 eV and 100,000 cm⁻¹ at 6.35 eV.", "The cells' own indices are 1.773, 1.776, 1.761, 1.796, and those cells' mean density is 2.903 g/cm³."]}, "run_times": ["melt and quench on the learned potential PET-MAD-S 1.6 (with VASP's single points, to correct its pressure), 4 runs (99 to 102 atoms): 4,793 to 5,213 s each on 4 vCPUs (AMD EPYC).", "r²SCAN+rVV10 relaxation in VASP, 6 runs (99 to 102 atoms): 260 to 589 s each on 16 vCPUs (AMD EPYC, Intel Xeon).", "r²SCAN response to a field in VASP, 4 runs (99 to 102 atoms): 984 to 2,523 s each on 16 vCPUs (AMD EPYC).", "r²SCAN+rVV10 force constants in VASP, 4 runs (99 to 102 atoms): 506 to 829 s each on 16 vCPUs (AMD EPYC, Intel Xeon).", "r²SCAN+rVV10 elastic constants in VASP, 6 runs (99 to 102 atoms): 674 to 852 s each on 16 vCPUs (AMD EPYC, Intel Xeon).", "HSE06 levels in VASP, 4 runs (99 to 102 atoms): 116 to 214 s each on 16 vCPUs (AMD EPYC, Intel Xeon).", "r²SCAN optical spectrum in VASP, 4 runs (99 to 102 atoms): 416 to 697 s each on 16 vCPUs (AMD EPYC, Intel Xeon).", "melt and quench on the learned potential PET-MAD-S 1.6, 2 runs (101 atoms): 4,122 to 4,444 s each on 4 vCPUs (AMD EPYC, Intel Xeon)."]}